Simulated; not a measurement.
{"step": "Ru(acac)2(CO)2* → Ru(acac)2(CO)* + CO*", "abbreviations": {"acac": "acetylacetonate, C5H7O2"}, "face": "CsCl-type RuSi(110)", "about": "Part of a network of reactions for the thermal atomic layer deposition of RuSi on itself. The slab was cut from the crystal at rev-vdW-DF2's lattice (a = 2.931 Å), and is 6.3 Å thick, with its lowest 50% of atoms held and Ru and Si outermost. In rev-vdW-DF2 it had the lowest surface energy of 8 endings of 5 low-index faces that aren't polar, each in its smallest cell, at chemical potentials midway between those of the film's equilibria with its two neighbouring solids. In rev-vdW-DF2's tests of this slab with Cl, CO and an adatom, a finer k-mesh than the energies' moved an energy of adsorption by up to 0.03 eV (1.5%), a wider cell (where the site was the same) by 0.02 eV (1.1%), and more held layers by 0.04 eV (2.2%), where the percentages are of those energies' mean size. The film is taken to be this form of the crystal, though it may grow in another, or be amorphous.", "method": "Plane-wave PAW DFT in our DFT code. rev-vdW-DF2 made the structures and vibrations, from starts that learned potentials proposed, and r²SCAN+rVV10, optB88-vdW and RPBE are single points on those structures. optB88-vdW is close kin to rev-vdW-DF2, so their agreement shows little, and RPBE has no dispersion, so it binds large fragments too weakly. A star marks what is adsorbed. Each fragment is alone in its cell on a clean face, where a film that grows is crowded and rough. Energies are electronic, with no zero-point energy unless they say so. The slab is Ru56Si56, with its lowest 56 atoms held, in a cell of 1.70 nm² by 27.5 Å, with a dipole correction. Its k-mesh is 2×2 shifted for structures and 3×3 for energies, which are extrapolated from a Gaussian smearing of 0.2 eV. Each energy had a search for lower electronic states. rev-vdW-DF2's also tested for a magnet, and the other methods have spin only where it found one. Wavenumbers are with the slab held still, so by the reduced mass the stretch of a bond to one of its atoms is too low, by up to about half where that atom is much the lighter. Reactants and products are each at their lowest found, and apart, from runs that aren't among those timed here. For a metal complex that any cycle doses, a whole silane, H2, O2, O3 and N2O, that is only among the forms in which it lands from the gas. Free molecules and solids were relaxed in rev-vdW-DF2 too, in cells and meshes of their own, and each method has one cutoff for them and the slab. Atoms count as bonded within 1.22 times the sum of their covalent radii plus 0.1 Å, and hollows of different stacking aren't told apart.", "search": "The learned potential PET-MAD began 18 scans and 40 guesses with the bonds half made, and refined the lowest, which it also tried at 24 other places. Another learned potential climbed from 32 copies of the lowest tops. DFT tried 4 of the lowest paths, and a lower one may exist. Moves between sites and conformers are taken to be faster than the step. One calculator jumped between all these structures, which is the likely cause of any warning on its trajectory's energy.", "known_errors": ["Against 15 barriers of small molecules on Ru, Rh, Ir and NiAl, derived from measurements (three are those of functionals that match molecular beams, one of them RPBE), the mean absolute error was 0.41 eV (46% of the mean size) in rev-vdW-DF2, 0.50 (55%) in r²SCAN+rVV10, 0.35 (39%) in optB88-vdW and 0.16 (18%) in RPBE. On average rev-vdW-DF2 put the 7 from the gas 0.56 eV (77%) too low, the 5 splittings on the surface 0.29 eV (31%) too low and the 3 recombinations 0.28 eV (22%) too high. In rev-vdW-DF2, 29 differences between them of over 0.2 eV (0.87 on average) were 58% off, and 86% had the right sign. So rev-vdW-DF2 missed our pass mark (0.2 eV and 25%, with differences under 50% off and 85% right in sign). RPBE met it. Trends between faces are barely tested. No measured case had a halogen, a precursor or a large ligand, or was on Mo or a silicide.", "In all 26 whole reactions that were checked against tabulated enthalpies (of metal halides, carbonyls and RuO₄), all four methods put the way from the gaseous precursor to the film too far uphill, by a mean 1.6 to 1.9 eV a molecule (47% to 57% of the mean size). Their spread doesn't show this error, and how it's shared among the steps is unknown.", "A random 162 steps were searched again on PET-MAD alone, about three times as hard and from another seed. In rev-vdW-DF2 its top was over 0.1 eV lower (about 14% of a typical barrier) in 24, and that much higher in 11. Only 10 of the lower ones were converged saddles that lead to the products, and those were at most 0.5 eV lower.", "As a test of the program alone, VASP made r²SCAN+rVV10 single points on the same structures for 1099 steps of smaller fragments without spin. Its barriers differed from our DFT code's by a mean 0.004 eV (0.6% of their mean size), and by at most 0.03."], "outcome": "The top is a saddle that was converged on DFT's forces, with a negative curvature along its mode. DFT relaxations from its two sides gave the structures before and after it. Those could stop at 0.05 eV/Å, so either may be a shelf and no true minimum.", "top_above_the_reactants_eV": {"rev-vdW-DF2": 0.41, "r²SCAN+rVV10": 0.31, "optB88-vdW": 0.35, "RPBE": 0.19, "range": "0.22 eV, 70% of their mean size (0.10 eV without RPBE)"}, "top_above_the_free_molecule_eV": {"rev-vdW-DF2": -0.67, "r²SCAN+rVV10": -0.95, "optB88-vdW": -0.77, "RPBE": 2.04, "range": "2.99 eV, 270% of their mean size (0.28 eV without RPBE)", "signs": "differ, but only by RPBE's"}, "reaction_energy_eV": {"rev-vdW-DF2": -1.33, "r²SCAN+rVV10": -1.46, "optB88-vdW": -1.29, "RPBE": -1.51, "range": "0.22 eV, 16% of their mean size (0.17 eV without RPBE)", "signs": "agree"}, "rates": {"about": "By transition-state theory, at kT/h over the highest in free energy of the top and the two sides, with no tunnelling, diffusion or count of equivalent paths. Where two fragments meet, a constant is per site, and is to be multiplied by both coverages. The adsorbate's atoms vibrate harmonically on a rigid slab, with imaginary modes and those under 50 cm⁻¹ raised to that, which understates the entropy of what is loosely bound.", "°C": [200, 300, 400], "forward": {"rev-vdW-DF2_zero_point_change_to_the_top_eV": -0.01, "rev-vdW-DF2_prefactor_over_the_top_at_300_°C_per_s": "4.1e+13", "log10_rate_constant_per_s": {"rev-vdW-DF2": [9.3, 10.1, 10.6], "r²SCAN+rVV10": [10.3, 11.0, 11.4], "optB88-vdW": [9.9, 10.6, 11.1], "RPBE": [11.6, 12.0, 12.3], "range": [2.3, 1.9, 1.7], "range_without_RPBE": [1.0, 0.9, 0.8]}}, "backward": {"rev-vdW-DF2_zero_point_change_to_the_top_eV": 0.01, "rev-vdW-DF2_prefactor_over_the_top_at_300_°C_per_s": "1.0e+12", "log10_rate_constant_per_s": {"rev-vdW-DF2": [-6.6, -3.3, -1.1], "r²SCAN+rVV10": [-6.9, -3.6, -1.3], "optB88-vdW": [-5.5, -2.5, -0.3], "RPBE": [-6.2, -3.0, -0.8], "range": [1.4, 1.1, 1.0], "range_without_RPBE": [1.4, 1.1, 1.0]}}, "from_the_gas": {"about": "Of an ideal gas that is trapped at every collision, and then either leaves or takes this step, on 15 sites a nm².", "collisions_per_site_and_s_at_10_Pa": [4300.0, 3900.0, 3600.0], "log10_chance_per_collision": {"rev-vdW-DF2": [-1.4, -2.6, -3.4], "r²SCAN+rVV10": [0.0, -0.3, -1.3], "optB88-vdW": [-0.5, -1.7, -2.6], "RPBE": [-30.3, -26.4, -23.7], "range": [30.3, 26.1, 22.4], "range_without_RPBE": [1.4, 2.3, 2.1]}}}, "in_rev-vdW-DF2": {"apart": {"Ru(acac)2(CO)2*": "Ru to 1 Ru; C to 1 Ru (×3); O to 1 Si; O to 1 Ru", "Ru(acac)2(CO)*": "Ru to 2 Ru and 1 Si; C to 1 Ru (×2)", "CO*": "C to 1 Ru"}, "along_the_path": {"before": {"eV_against_the_top_on_the_structures_mesh": -0.13, "parting_Ru1–C30_Å": 2.06, "bonded": "Ru to 1 Ru; C to 1 Ru (×2); O to 1 Ru"}, "top": {"eV_against_the_top_on_the_structures_mesh": 0.0, "parting_Ru1–C30_Å": 2.35, "bonded": "Ru to 1 Ru; C to 1 Ru (×2)"}, "after": {"eV_against_the_top_on_the_structures_mesh": -1.33, "parting_Ru1–C30_Å": 3.9, "bonded": "Ru to 2 Ru and 2 Si; C to 1 Ru (×3)"}}, "at_the_top": {"bonds_to_the_slab_Å": {"Ru1–Ru(s)": [3.08], "C22–Ru(s)": [2.42], "C30–Ru(s)": [1.92]}, "own_bonds_Å": {"C2–C6": 1.5, "Ru1–O7": 2.06, "C6–O7": 1.3, "C6–C8": 1.4, "C8–C10": 1.4, "C10–C11": 1.51, "Ru1–O15": 2.04, "C10–O15": 1.28, "C16–C20": 1.5, "Ru1–O21": 2.12, "C20–O21": 1.27, "C20–C22": 1.44, "C22–C24": 1.45, "C24–C25": 1.5, "Ru1–O29": 2.07, "C24–O29": 1.26, "Ru1–C30": 2.35, "C30–O31": 1.19, "Ru1–C32": 1.84, "C32–O33": 1.16}, "bader_charge_e": -0.35, "bader_charges_e": {"Ru1": 1.22, "C2": 0.0, "C6": 0.71, "O7": -1.08, "C8": -0.04, "C10": 0.74, "C11": 0.03, "O15": -1.05, "C16": 0.0, "C20": 0.79, "O21": -1.14, "C22": -0.15, "C24": 0.8, "C25": 0.0, "O29": -1.08, "C30": 0.75, "O31": -1.12, "C32": 0.96, "O33": -1.11}, "work_function_eV": {"clean": 5.13, "with_it": 4.11}, "d_band_centre_of_the_bonded_atoms_when_clean_eV": -1.32, "largest_move_of_a_slab_atom_Å": 0.32, "wavenumbers_cm-1": "20i 28 42 46 57 63 65 76 78 95 116 128 132 139 166 167 173 194 204 216 218 221 244 251 261 269 281 303 312 319 397 423 430 438 448 500 512 518 534 549 579 600 615 622 646 666 676 779 824 912 916 917 945 973 988 996 998 1007 1008 1013 1015 1171 1199 1220 1250 1324 1333 1338 1348 1369 1379 1397 1399 1407 1415 1418 1420 1423 1436 1477 1511 1518 1529 1748 1977 2801 2921 2927 2957 2970 2984 2991 3012 3037 3043 3045 3050 3057 3112", "structure_Å": "Ru1 0.00 0.00 2.95; C2 4.21 1.01 3.13; H3 4.32 1.72 2.28; H4 4.61 0.05 2.79; H5 4.81 1.39 3.97; C6 2.76 0.88 3.49; O7 2.00 0.36 2.58; C8 2.36 1.31 4.77; H9 3.15 1.71 5.39; C10 1.08 1.31 5.34; C11 0.88 1.89 6.71; H12 0.10 2.66 6.67; H13 0.52 1.10 7.39; H14 1.80 2.32 7.12; O15 0.01 0.85 4.81; C16 -1.22 4.15 3.13; H17 -0.26 4.61 2.83; H18 -1.26 4.11 4.23; H19 -2.06 4.76 2.78; C20 -1.30 2.73 2.65; O21 -0.21 2.08 2.57; C22 -2.60 2.14 2.41; H23 -3.43 2.83 2.56; C24 -2.89 0.82 2.94; C25 -4.32 0.49 3.28; H26 -5.02 1.00 2.60; H27 -4.48 -0.59 3.25; H28 -4.52 0.85 4.30; O29 -2.04 -0.06 3.27; C30 -0.89 -1.88 1.85; O31 -1.56 -2.64 2.47; C32 0.55 -1.54 3.78; O33 0.99 -2.42 4.40; Ru(s) -0.33 -1.22 0.14; Ru(s) -2.66 2.15 -0.01"}}, "notes": ["Ru(acac)2(CO)2* is taken as it lands from the gas, with no full bond from its Ru to the slab. A form with one may be much lower, and may be the one in which it lands on another face.", "Whatever has over nine atoms other than H is in a wider cell than the rest. Each energy is taken against its own cell's clean slab.", "In RPBE the reactant lies above the free molecule at this structure, so that method's rates here mean little."], "run_times": ["a search for a fragment's poses with the learned potential PET-MAD (145 atoms): 1,781 s on 16 vCPUs (Intel Xeon).", "a search for a step's saddles with the learned potential PET-MAD (145 atoms): 3,366 s on 16 vCPUs (Intel Xeon).", "rev-vdW-DF2 search for a saddle and its ends in our DFT code, with the learned potential PET-MAD choosing the steps, 2 runs (145 atoms): 1,276 to 5,220 s each on 16 vCPUs (AMD EPYC, Intel Xeon).", "rev-vdW-DF2 relaxation of a slab in our DFT code (112 atoms): 51 s on 16 vCPUs (AMD EPYC).", "rev-vdW-DF2 single point on a slab in our DFT code, with a search for lower electronic states, 3 runs (112 to 145 atoms): 35 to 584 s each on 16 vCPUs (AMD EPYC).", "r²SCAN+rVV10 single point on a slab in our DFT code, with a search for lower electronic states, 2 runs (112 to 145 atoms): 280 to 766 s each on 16 vCPUs (AMD EPYC, Intel Xeon).", "optB88-vdW single point on a slab in our DFT code, with a search for lower electronic states, 2 runs (112 to 145 atoms): 97 to 120 s each on 16 vCPUs (AMD EPYC).", "RPBE single point on a slab in our DFT code, with a search for lower electronic states, 2 runs (112 to 145 atoms): 56 to 75 s each on 16 vCPUs (AMD EPYC).", "searches for saddles and their ends with a learned potential, and not DFT (145 atoms): 30 s on one shared H100.", "rev-vdW-DF2 force constants of an adsorbate by finite differences in our DFT code, 6 runs (145 atoms): 1,074 to 2,277 s each on 16 vCPUs (AMD EPYC, Intel Xeon)."]}